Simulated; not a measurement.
{"formula": "RbNaScF5", "space_group": "C2/c", "property": "spin–orbit splittings at the band edges", "method": {"name": "r²SCAN with spin–orbit coupling", "program": "dft", "known_error": "In our tests on 11 semiconductors with no atom heavier than tellurium, r²SCAN's split-off energies were typically 5% under the measured ones (in Carrier and Wei, arXiv:cond-mat/0403409), while its gaps are usually too narrow, and its spin splittings have had only one test against measurement (Sakano et al., arXiv:1205.3005)."}, "notes": ["The bands, and so the gap, were made self-consistent with spin–orbit coupling, with no atom moved.", "The crystal has an inversion, which with time reversal keeps every level twofold, so no band's spins are split.", "Coordinates of k are in the reciprocal axes of the conventional cell.", "The remaining notes are on the crystal's structure and ground state.", "The gap of a halide in r²SCAN is typically 25 to 35% too narrow, by our tests."], "structure": {"cell": {"a": 7.056, "b": 10.36, "c": 7.885, "beta": 108.12}, "sites": [["Rb", "4e", 0, 0.334, 0.25], ["Na", "4e", 0, 0.681, 0.25], ["Sc", "4a", 0, 0, 0], ["F", "4e", 0, 0.0535, 0.25], ["F", "8f", 0.086, 0.1806, 0.5797], ["F", "8f", 0.2128, 0.4464, 0.9369]], "relaxed_in": "r²SCAN", "starting_structure": "a calculated one from the Alexandria database"}, "values": {"r²SCAN_gap_without_the_coupling_eV": 7.39, "r²SCAN_gap_with_the_coupling_eV": 7.39, "valence_top_at": "zone-boundary point k = (0.5, 0.5, 0)", "conduction_bottom_at": "Γ", "valence_spin_splitting_meV": 0, "valence_spin_splitting_coefficient_α_eV_Å": 0, "conduction_spin_splitting_meV": 0, "conduction_spin_splitting_coefficient_α_eV_Å": 0}, "ground_state": {"method": "r²SCAN", "program": "dft", "energy_above_hull_meV_per_atom": 48, "magnetic_order": "none"}, "notes_on_the_results": {"notes": ["Without the coupling, the conduction edge at Γ has three levels within 134 meV. With it, the second pair of levels there lies 85 meV higher than the first, and the third 135 meV higher. The closest fit to one threefold level has a split-off energy of 12 meV. That doesn't count as a value, since unrelated levels can fit so small an energy by chance.", "Without the coupling, the valence edge isn't a threefold level that lies clear of the other bands, so it gets no split-off energy."]}, "run_times": {"this_property": ["r²SCAN+SOC single point with band energies (16 atoms, 45 k-points, with a search for the band edges over many further k-points): 23 s on 16 vCPUs (Intel Xeon)."]}}